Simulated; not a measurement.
{"formula": "Sc2MnZn6", "space_group": "P-3m1", "property": "altermagnetism and spin splitting", "method": {"name": "r²SCAN", "program": "dft", "known_error": "Its classing of a given order agreed with a second analysis for all 137 antiferromagnets in our tests, so it is as sure as the calculated order and structure."}, "notes": ["The remaining notes are on the crystal's structure and ground state.", "r²SCAN can give a metal moments that are too large, or that the real one lacks, and can choose the wrong order."], "values": {"is_altermagnet": false, "largest_spin_moment_within_a_sphere_μB": 3.62}, "structure": {"cell": {"a": 5.431, "c": 5.746}, "sites": [["Sc", "2d", "1/3", "2/3", 0.1293], ["Mn", "1a", 0, 0, 0], ["Zn", "6i", 0.1769, 0.8231, 0.6674]], "relaxed_in": "r²SCAN", "starting_structure": "a calculated one from the Alexandria database"}, "ground_state": {"method": "r²SCAN", "program": "dft", "energy_above_hull_meV_per_atom": 67, "magnetic_order": "antiferromagnetic"}, "notes_on_the_results": {"notes": ["In the calculated order, spins are parallel out to 5.43 Å, and opposed in all of the Mn–Mn pairs at 5.75 Å and in all at 7.91 Å. The real crystal's pattern can be another.", "It isn't an altermagnet, since a translation takes one spin's atoms to the other's, which makes the two spins' bands the same at every k-point. None of the orders that were searched is one."]}}